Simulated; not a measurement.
{"formula": "C11H10Cl2N2", "space_group": "Cc", "property": "electric field gradients and quadrupole couplings", "method": {"name": "r²SCAN+rVV10", "program": "dft", "known_error": "In our tests on 74 crystals, 83 quadrupole couplings of various elements lay typically 10% from the measured ones, and within 25% four times in five, though small ones can be far off."}, "notes": ["The gradients are for atoms at rest. Vzz is the tensor's principal value of largest size. A coupling is the size of eQVzz/h, for the isotope's tabulated quadrupole moment Q (Stone, IAEA, INDC(NDS)-0833, 2021). A site's number counts its element's sites in the structure's order.", "Our tests had no ²H, and no ¹⁴N in a molecule. Where water or a CH₃, NH₃ or NH₄ group turns, a measured coupling is an average, and can be far smaller.", "The remaining notes are on the crystal's structure and ground state.", "In a crystal of molecules, the gap in r²SCAN+rVV10 was typically 35 to 45% narrower than by G₀W₀ in our tests."], "caution": "Some of these results are doubtful; see the notes after them.", "structure": {"cell": {"a": 4.568, "b": 17.454, "c": 13.205, "beta": 100.6}, "sites": [["C", "4a", 0, 0.0024, 0], ["C", "4a", 0.0147, 0.0206, 0.8959], ["C", "4a", 0.0791, 0.3638, 0.1388], ["C", "4a", 0.1492, 0.4037, 0.9323], ["C", "4a", 0.1814, 0.0434, 0.0798], ["C", "4a", 0.1913, 0.2831, 0.1275], ["C", "4a", 0.1792, 0.4277, 0.834], ["C", "4a", 0.2058, 0.0797, 0.8756], ["C", "4a", 0.3034, 0.4418, 0.0187], ["C", "4a", 0.3682, 0.1005, 0.0585], ["C", "4a", 0.3749, 0.1186, 0.9556], ["H", "4a", 0.0209, 0.2414, 0.1363], ["H", "4a", -0.0031, 0.3573, 0.9386], ["H", "4a", 0.0486, 0.3723, 0.2179], ["H", "4a", 0.0487, 0.3982, 0.7687], ["H", "4a", 0.1772, 0.0298, 0.1597], ["H", "4a", 0.2101, 0.0941, 0.7963], ["H", "4a", 0.2642, 0.274, 0.0544], ["H", "4a", 0.3342, 0.4627, 0.1741], ["H", "4a", 0.3586, 0.1314, 0.5892], ["H", "4a", 0.5103, 0.1317, 0.1192], ["N", "4a", 0.2779, 0.4233, 0.1163], ["N", "4a", 0.3517, 0.4841, 0.8129], ["Cl", "4a", 0.103, 0.3068, 0.4297], ["Cl", "4a", 0.51, 0.2618, 0.2263]], "relaxed_in": "r²SCAN+rVV10", "starting_structure": "a measured one from the Crystallography Open Database"}, "values": {"sites": {"C1": {"Vzz_1e21_V_per_m2": 1.74, "asymmetry": 0.32}, "C2": {"Vzz_1e21_V_per_m2": 2.48, "asymmetry": 0.66}, "C3": {"Vzz_1e21_V_per_m2": 2.48, "asymmetry": 0.55}, "C4": {"Vzz_1e21_V_per_m2": 1.3, "asymmetry": 0.34}, "C5": {"Vzz_1e21_V_per_m2": 2.83, "asymmetry": 0.14}, "C6": {"Vzz_1e21_V_per_m2": 4.88, "asymmetry": 0.17}, "C7": {"Vzz_1e21_V_per_m2": 3.34, "asymmetry": 0.41}, "C8": {"Vzz_1e21_V_per_m2": 2.27, "asymmetry": 0.02}, "C9": {"Vzz_1e21_V_per_m2": 3.01, "asymmetry": 0.92}, "C10": {"Vzz_1e21_V_per_m2": 2.35, "asymmetry": 0.37}, "C11": {"Vzz_1e21_V_per_m2": -3.67, "asymmetry": 0.68}, "H1": {"Vzz_1e21_V_per_m2": 2.75, "asymmetry": 0.06, "isotope": "2H", "quadrupole_coupling_size_MHz": 0.19, "highest_NQR_line_MHz": 0.145}, "H2": {"Vzz_1e21_V_per_m2": 2.95, "asymmetry": 0.1, "isotope": "2H", "quadrupole_coupling_size_MHz": 0.204, "highest_NQR_line_MHz": 0.158}, "H3": {"Vzz_1e21_V_per_m2": 2.73, "asymmetry": 0.05, "isotope": "2H", "quadrupole_coupling_size_MHz": 0.189, "highest_NQR_line_MHz": 0.144}, "H4": {"Vzz_1e21_V_per_m2": 2.86, "asymmetry": 0.07, "isotope": "2H", "quadrupole_coupling_size_MHz": 0.198, "highest_NQR_line_MHz": 0.151}, "H5": {"Vzz_1e21_V_per_m2": 2.8, "asymmetry": 0.09, "isotope": "2H", "quadrupole_coupling_size_MHz": 0.193, "highest_NQR_line_MHz": 0.15}, "H6": {"Vzz_1e21_V_per_m2": 2.91, "asymmetry": 0.08, "isotope": "2H", "quadrupole_coupling_size_MHz": 0.201, "highest_NQR_line_MHz": 0.155}, "H7": {"Vzz_1e21_V_per_m2": 2.72, "asymmetry": 0.06, "isotope": "2H", "quadrupole_coupling_size_MHz": 0.188, "highest_NQR_line_MHz": 0.143}, "H8": {"Vzz_1e21_V_per_m2": 2.95, "asymmetry": 0.22, "isotope": "2H", "quadrupole_coupling_size_MHz": 0.204, "highest_NQR_line_MHz": 0.164}, "H9": {"Vzz_1e21_V_per_m2": 2.61, "asymmetry": 0.05, "isotope": "2H", "quadrupole_coupling_size_MHz": 0.18, "highest_NQR_line_MHz": 0.138}, "H10": {"Vzz_1e21_V_per_m2": 2.88, "asymmetry": 0.09, "isotope": "2H", "quadrupole_coupling_size_MHz": 0.199, "highest_NQR_line_MHz": 0.153}, "N1": {"Vzz_1e21_V_per_m2": -8.53, "asymmetry": 0.36, "isotope": "14N", "quadrupole_coupling_size_MHz": 4.22, "highest_NQR_line_MHz": 3.55}, "N2": {"Vzz_1e21_V_per_m2": -7.25, "asymmetry": 0.12, "isotope": "14N", "quadrupole_coupling_size_MHz": 3.58, "highest_NQR_line_MHz": 2.79}, "Cl1": {"Vzz_1e21_V_per_m2": 34.5, "asymmetry": 0.11, "Vzz_axis": "towards a neighbouring C", "isotope": "35Cl", "quadrupole_coupling_size_MHz": 68.1, "highest_NQR_line_MHz": 34.1}, "Cl2": {"Vzz_1e21_V_per_m2": 34.2, "asymmetry": 0.01, "Vzz_axis": "towards a neighbouring C", "isotope": "35Cl", "quadrupole_coupling_size_MHz": 67.5, "highest_NQR_line_MHz": 33.8}}}, "ground_state": {"method": "r²SCAN+rVV10", "program": "dft", "energy_above_hull_meV_per_atom": 280, "magnetic_order": "none"}, "notes_on_the_results": {"notes": ["By Löwdin's projections, Cl1's p orbital along the axis of Vzz holds 1.28 electrons, and the two across it 1.94 each on average; Cl2's p orbital along the axis of Vzz holds 1.31 electrons, and the two across it 1.96 each on average. These counts move charge from anions to cations, so they compare only between sites with like neighbours, and to about 0.03 electron. In our tests such counts followed large changes of a gradient, but not always those of about 10%.", "Where the asymmetry is near 1, Vzz's sign and axis say little."]}, "run_times": {"this_property": ["r²SCAN+rVV10 single point with electric field gradients (50 atoms, 108 k-points): 27 s on 16 vCPUs (AMD EPYC).", "r²SCAN+rVV10 single point (50 atoms, 108 k-points): 43 s on 16 vCPUs (AMD EPYC).", "Together these used 19 vCPU-minutes."]}}